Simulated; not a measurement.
{"step": "CH2OH* → HCHO* + H*", "face": "C49-TiSi₂(021)", "about": "Part of a network of reactions for the thermal atomic layer deposition of TiSi2 on itself. The slab was cut from the crystal at rev-vdW-DF2's lattice (a = 3.537, b = 13.585, c = 3.572 Å), and is 8.6 Å thick, with its lowest 56% of atoms held and Si outermost. In rev-vdW-DF2 it had the lowest surface energy, by only 0.1%, of 34 endings of 9 low-index faces that aren't polar, each in its smallest cell, at chemical potentials midway between those of the film's equilibria with its two neighbouring solids. In rev-vdW-DF2's tests of this slab with Cl, CO and an adatom, a finer k-mesh than the energies' moved an energy of adsorption by up to 0.010 eV (0.7%), a wider cell (where the site was the same) by 0.01 eV (0.8%), and more held layers by 0.04 eV (3.3%), where the percentages are of those energies' mean size. By rev-vdW-DF2's static energies this ending would take up more Si even at the film's Si-poor limit, so a lone fragment here binds to a face that would probably be partly covered. The solid TiSi2 of a cycle's reactions is the usual form, against which this one's static energy is -0.015 eV an atom in rev-vdW-DF2. The film is taken to be this form of the crystal, though it may grow in another, or be amorphous.", "method": "Plane-wave PAW DFT in our DFT code. rev-vdW-DF2 made the structures and vibrations, from starts that learned potentials proposed, and r²SCAN+rVV10, optB88-vdW and RPBE are single points on those structures. optB88-vdW is close kin to rev-vdW-DF2, so their agreement shows little, and RPBE has no dispersion, so it binds large fragments too weakly. A star marks what is adsorbed. Each fragment is alone in its cell on a clean face, where a film that grows is crowded and rough. Energies are electronic, with no zero-point energy unless they say so. The slab is Ti30Si60, with its lowest 50 atoms held, in a cell of 1.36 nm² by 25 Å, with a dipole correction. Its k-mesh is 2×2 shifted for structures and 3×3 for energies, which are extrapolated from a Gaussian smearing of 0.2 eV. Each energy had a search for lower electronic states. rev-vdW-DF2's also tested for a magnet, and the other methods have spin only where it found one. Wavenumbers are with the slab held still, so by the reduced mass the stretch of a bond to one of its atoms is too low, by up to about half where that atom is much the lighter. Reactants and products are each at their lowest found, and apart, from runs that aren't among those timed here. Atoms count as bonded within 1.22 times the sum of their covalent radii plus 0.1 Å, and hollows of different stacking aren't told apart.", "search": "The learned potential PET-MAD began 18 scans and 40 guesses with the bonds half made, and refined the lowest, which it also tried at 24 other places. Another learned potential climbed from 32 copies of the lowest tops. DFT tried 3 of the lowest paths, and a lower one may exist. Moves between sites and conformers are taken to be faster than the step. One calculator jumped between all these structures, which is the likely cause of any warning on its trajectory's energy.", "known_errors": ["Against 15 barriers of small molecules on Ru, Rh, Ir and NiAl, derived from measurements (three are those of functionals that match molecular beams, one of them RPBE), the mean absolute error was 0.41 eV (46% of the mean size) in rev-vdW-DF2, 0.50 (55%) in r²SCAN+rVV10, 0.35 (39%) in optB88-vdW and 0.16 (18%) in RPBE. On average rev-vdW-DF2 put the 7 from the gas 0.56 eV (77%) too low, the 5 splittings on the surface 0.29 eV (31%) too low and the 3 recombinations 0.28 eV (22%) too high. In rev-vdW-DF2, 29 differences between them of over 0.2 eV (0.87 on average) were 58% off, and 86% had the right sign. So rev-vdW-DF2 missed our pass mark (0.2 eV and 25%, with differences under 50% off and 85% right in sign). RPBE met it. Trends between faces are barely tested. No measured case had a halogen, a precursor or a large ligand, or was on Mo or a silicide.", "A random 162 steps were searched again on PET-MAD alone, about three times as hard and from another seed. In rev-vdW-DF2 its top was over 0.1 eV lower (about 14% of a typical barrier) in 24, and that much higher in 11. Only 10 of the lower ones were converged saddles that lead to the products, and those were at most 0.5 eV lower.", "As a test of the program alone, VASP made r²SCAN+rVV10 single points on the same structures for 1099 steps of smaller fragments without spin. Its barriers differed from our DFT code's by a mean 0.004 eV (0.6% of their mean size), and by at most 0.03."], "outcome": "The top is a saddle that was converged on DFT's forces, with a negative curvature along its mode. DFT relaxations from its two sides gave the structures before and after it. Those could stop at 0.05 eV/Å, so either may be a shelf and no true minimum.", "top_above_the_reactants_eV": {"rev-vdW-DF2": 0.7, "r²SCAN+rVV10": 0.79, "optB88-vdW": 0.71, "RPBE": 0.77, "range": "0.09 eV, 12% of their mean size (0.09 eV without RPBE)"}, "reaction_energy_eV": {"rev-vdW-DF2": -0.45, "r²SCAN+rVV10": -0.49, "optB88-vdW": -0.53, "RPBE": -0.3, "range": "0.23 eV, 52% of their mean size (0.08 eV without RPBE)", "signs": "agree"}, "rates": {"about": "By transition-state theory, at kT/h over the highest in free energy of the top and the two sides, with no tunnelling, diffusion or count of equivalent paths. Where two fragments meet, a constant is per site, and is to be multiplied by both coverages. The adsorbate's atoms vibrate harmonically on a rigid slab, with imaginary modes and those under 50 cm⁻¹ raised to that, which understates the entropy of what is loosely bound.", "°C": [200, 300, 400], "forward": {"rev-vdW-DF2_zero_point_change_to_the_top_eV": -0.21, "rev-vdW-DF2_prefactor_over_the_top_at_300_°C_per_s": "6.3e+12", "log10_rate_constant_per_s": {"rev-vdW-DF2": [7.6, 8.5, 9.2], "r²SCAN+rVV10": [6.6, 7.7, 8.5], "optB88-vdW": [7.4, 8.4, 9.1], "RPBE": [6.8, 7.9, 8.7], "range": [1.0, 0.8, 0.7], "range_without_RPBE": [1.0, 0.8, 0.7]}}, "backward": {"rev-vdW-DF2_zero_point_change_to_the_top_eV": -0.08, "rev-vdW-DF2_prefactor_over_the_top_at_300_°C_per_s": "1.8e+13", "log10_rate_constant_per_s": {"rev-vdW-DF2": [1.8, 3.9, 5.3], "r²SCAN+rVV10": [0.5, 2.8, 4.4], "optB88-vdW": [0.9, 3.1, 4.6], "RPBE": [2.7, 4.6, 5.9], "range": [2.2, 1.8, 1.5], "range_without_RPBE": [1.3, 1.1, 0.9]}}}, "in_rev-vdW-DF2": {"apart": {"CH2OH*": "C to 1 Si; O to 1 Ti", "HCHO*": "C to 1 Si; O to 2 Ti", "H*": "H to 1 Si"}, "along_the_path": {"before": {"eV_against_the_top_on_the_structures_mesh": -0.69, "parting_O4–H5_Å": 0.98, "bonded": "C to 1 Si; O to 1 Ti"}, "top": {"eV_against_the_top_on_the_structures_mesh": 0.0, "parting_O4–H5_Å": 1.37, "bonded": "C to 1 Si; O to 1 Ti; H to 1 Si"}, "after": {"eV_against_the_top_on_the_structures_mesh": -0.82, "parting_O4–H5_Å": 2.58, "bonded": "C to 1 Si; O to 1 Ti; H to 1 Si and 1 Ti"}}, "at_the_top": {"bonds_to_the_slab_Å": {"C1–Si(s)": [1.93], "O4–Ti(s)": [2.0], "H5–Si(s)": [1.8]}, "own_bonds_Å": {"C1–H2": 1.1, "C1–H3": 1.1, "C1–O4": 1.43}, "bader_charge_e": -1.08, "bader_charges_e": {"C1": -0.15, "H2": 0.03, "H3": 0.04, "O4": -1.05, "H5": 0.06}, "work_function_eV": {"clean": 4.95, "with_it": 4.76}, "d_band_centre_of_the_bonded_atoms_when_clean_eV": 1.01, "largest_move_of_a_slab_atom_Å": 0.32, "wavenumbers_cm-1": "1306i 135 160 260 395 533 627 691 954 1053 1172 1198 1385 2900 2954", "structure_Å": "C1 0.00 0.00 1.29; H2 -0.92 0.38 1.78; H3 0.52 -0.68 1.98; O4 0.87 1.08 0.97; H5 0.50 2.37 0.69; Si(s) -0.44 -0.86 -0.38; Ti(s) 1.46 1.28 -0.94; Si(s) 1.25 3.87 0.03"}}, "notes_on_the_results": {"doubts": ["HCHO* moves an atom of the slab by 1.04 Å, so it doesn't simply lie on the face as that was cut."]}, "run_times": ["a search for a fragment's poses with the learned potential PET-MAD (95 atoms): 357 s on 16 vCPUs (Intel Xeon).", "a search for a step's saddles with the learned potential PET-MAD (95 atoms): 918 s on 16 vCPUs (AMD EPYC).", "rev-vdW-DF2 search for a saddle and its ends in our DFT code, with the learned potential PET-MAD choosing the steps, 2 runs (95 atoms): 844 to 890 s each on 16 vCPUs (Intel Xeon).", "rev-vdW-DF2 relaxation of a slab in our DFT code (90 atoms): 52 s on 16 vCPUs (Intel Xeon).", "rev-vdW-DF2 single point on a slab in our DFT code, with a search for lower electronic states, 3 runs (90 to 95 atoms): 31 to 403 s each on 16 vCPUs (AMD EPYC, Intel Xeon).", "r²SCAN+rVV10 single point on a slab in our DFT code, with a search for lower electronic states, 2 runs (90 to 95 atoms): 119 to 523 s each on 16 vCPUs (AMD EPYC, Intel Xeon).", "optB88-vdW single point on a slab in our DFT code, with a search for lower electronic states, 2 runs (90 to 95 atoms): 33 to 128 s each on 16 vCPUs (AMD EPYC, Intel Xeon).", "RPBE single point on a slab in our DFT code, with a search for lower electronic states, 2 runs (90 to 95 atoms): 35 to 44 s each on 16 vCPUs (AMD EPYC).", "searches for saddles and their ends with a learned potential, and not DFT (95 atoms): 22 s on one shared H100.", "rev-vdW-DF2 force constants of an adsorbate by finite differences in our DFT code (95 atoms): 1,313 s on 16 vCPUs (Intel Xeon)."]}